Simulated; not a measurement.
{"formula": "NaTlMgBr4", "space_group": "P2_1/m", "property": "Bader charges", "method": {"name": "r²SCAN+rVV10, with Bader's analysis of the density", "program": "our DFT code", "known_error": "In our tests on over 100 crystals, our DFT code's and VASP's mean charges of an element differed by 0.01 e in the median, and by about 0.3 e at most, in perchlorates, where our DFT code's match a calculation with all the electrons."}, "notes": ["A Bader charge is not an oxidation state: in a salt it's usually smaller, and in an alloy it also counts how the atoms share the space.", "Our own script averages the atoms' charges, and gives any maximum of the density on a bond between two like atoms of a non-metal or metalloid to those atoms.", "The values leave out spin–orbit coupling.", "The remaining notes are on the crystal's structure and ground state.", "Without spin–orbit coupling, the gap in r²SCAN+rVV10 of a halide of Tl or Pb is typically about 10% too narrow.", "With spin–orbit coupling a gap in r²SCAN+rVV10 is usually too narrow, so it needn't be nearer the real one than the gap without."], "structure": {"cell": {"a": 7.082, "b": 7.33, "c": 8.752, "beta": 107.07}, "sites": [["Na", "2e", 0.2253, 0.25, 0.0609], ["Tl", "2e", 0.2292, 0.25, 0.5534], ["Mg", "2e", 0.766, 0.25, 0.1777], ["Br", "2e", 0.5386, 0.25, 0.9038], ["Br", "2e", 0.5778, 0.25, 0.3747], ["Br", "4f", -0.0082, 0.4939, 0.7751]], "relaxed_in": "r²SCAN+rVV10", "starting_structure": "a calculated one from the Alexandria database"}, "values": {"mean_charges_e": {"Na": 0.89, "Tl": 0.73, "Mg": 1.68, "Br": -0.82}, "mean_basin_volumes_Å3": {"Na": 10.5, "Tl": 32.3, "Mg": 6.2, "Br": 42.0}}, "ground_state": {"method": "r²SCAN+rVV10", "program": "our DFT code", "energy_above_hull_meV_per_atom": 76, "magnetic_order": "none"}, "run_times": {"this_property": ["Our DFT code, r²SCAN+rVV10 single point with Bader charges (14 atoms, 90 k-points): 12 s on 16 vCPUs (Intel Xeon)."]}}